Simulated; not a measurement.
{"formula": "GaGeS", "space_group": "R-3m", "property": "relaxed structure and formation energy", "method": {"name": "r²SCAN+rVV10", "program": "dft", "known_error": "On layered crystals in our tests, it missed measured formation enthalpies by 0.08 eV per atom and volumes by 1.9% on average. Its competing phases and elements may have used any of our builds. Put on one zero, their energies agreed within 0.13 meV per atom in nine of ten, but about one magnetic run in fifty ended in another state."}, "notes": ["A learned potential took the relaxation's first steps, and DFT finished it. No distortion of lower symmetry was looked for, except any that an order of spins or orbitals brings, so the crystal may be unstable against one.", "The hull is built from a list of measured and predicted phases of these elements, in the same method. Most of those were relaxed by a learned potential and then loosely by DFT, which in a few left the potential's cell as it was.", "Our list of phases has no other structure of this formula, so none was compared."], "caution": "Some of these results are doubtful; see the notes after them.", "structure": {"cell": {"a": 3.765, "c": 32.453}, "sites": [["Ga", "6c", 0, 0, 0.2447], ["Ge", "6c", 0, 0, 0.3192], ["S", "6c", 0, 0, 0.1185]], "relaxed_in": "r²SCAN+rVV10", "before_relaxation": {"source": "a calculated one from the Alexandria database", "space_group": "R-3m", "cell": {"a": 3.821, "c": 34.463}, "sites": [["Ga", "6c", 0, 0, 0.2484], ["Ge", "6c", 0, 0, 0.3198], ["S", "6c", 0, 0, 0.1133]]}}, "values": {"formation_energy_eV_per_atom": -0.467, "energy_above_hull_meV_per_atom": 50, "cohesive_energy_eV_per_atom": 3.86, "band_gap_eV": 0.4, "gap_is_direct": true, "least_direct_gap_eV": 0.4, "density_g_per_cm3": 4.36, "volume_Å3_per_atom": 22.14, "magnetic_order": "none", "dimensions_of_bonding": 2, "is_polar": false, "nearest_neighbours_Å": {"Ge–Ge": 2.36, "Ga–S": 2.38}, "neighbours": {"Ga": "3 S at 2.38 Å and 1 Ge at 2.42 Å [GaS₃Ge tetrahedron, angles 105 to 114°]", "Ge": "3 Ge at 2.36 Å and 1 Ga at 2.42 Å", "S": "3 Ga at 2.38 Å"}, "shortest_distances_of_other_pairs_Å": {"Ga–Ga": 3.77}, "lowest_mixture_of_other_formulas": [{"formula": "GaS", "space_group": "P6_3/mmc", "share_of_atoms": 0.667, "formation_energy_eV_per_atom": -0.774, "structure_is_from": "the Materials Project"}, {"formula": "Ge", "share_of_atoms": 0.333}], "energy_above_that_mixture_meV_per_atom": 50}, "notes_on_the_results": {"notes": ["With a gap as narrow as this crystal's, r²SCAN+rVV10 can put the wrong valley lowest, as it does in Ge.", "Through its 3 S, Ga shares corners with 6 Ga (Ga–S–Ga 105°). That count leaves out Ge.", "The strongest bonds, judged by their lengths, form layers, and the shortest contact between those is S–S at 3.81 Å.", "The formation energy is relative to α-Ga, diamond Ge and orthorhombic S₈.", "No moments survive from a start with parallel spins.", "The band gap is direct, at the zone-boundary point k = (0, 0, 1.5). The valence bands are as high at Γ, to within 0.01 eV. Here k is in the reciprocal axes of the conventional cell.", "In r²SCAN+rVV10, a gap as narrow as this crystal's is often half the real one, or less."]}, "run_times": {"relaxation_and_ground_state": ["The learned potential PET-MAD, first guess at the structure, which DFT may not use (6 atoms): 9 s on 4 vCPUs (Intel Xeon).", "r²SCAN+rVV10 single point (6 atoms, 100 k-points, spin-polarised): 11 s on 4 vCPUs (AMD EPYC).", "r²SCAN+rVV10 relaxation (6 atoms, 128 k-points, 7 steps): 16 s on 4 vCPUs (AMD EPYC).", "r²SCAN+rVV10 relaxation (6 atoms, 432 k-points, 5 steps): 7 s on 16 vCPUs (AMD EPYC).", "r²SCAN+rVV10 single point with band energies, 2 runs (6 atoms, 169 k-points): 7 s (bands at 7 k-points) and 10 s (bands at 89 k-points) on 4 vCPUs (AMD EPYC).", "Together these used 5.4 vCPU-minutes."]}}